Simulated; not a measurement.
{"formula": "CaYRh2In4", "space_group": "Amm2", "property": "orbital make-up of the electronic states", "method": {"name": "r²SCAN, with Löwdin's projections of the states", "program": "our DFT code", "known_error": "In our tests on 61 crystals, our DFT code and VASP agreed within 0.05 eV on a centre and 1 point on a share nine times in ten, but another choice of orbitals often changes a share by 10 to 60% of itself, and typically moves a centre by 0.1 eV, or by 0.3 for an early metal's d and 0.7 for a metal's p."}, "notes": ["Our DFT code projects the states on free atoms' orbitals, made orthogonal by Löwdin's method, and our own script averages over energy, so counts and shares are approximate.", "A shell's centre is the mean energy of the middle 80% of its filled states, over all its element's atoms, and its marks are the means around their 10% and 90% points. Its count includes its share of the bonds, so a formally empty shell has one too.", "Energies are from the Fermi level, and states are counted down to −12 eV, or −17 for Y 4d, In 5s and In 5p. A shell may have gaps between its marks, so its centre is a mean and needn't be a level. Weight in a distant band can pull a mark far out, and the centre too.", "Densities of states are of both spins, and are converged to about 5%, except beside narrow peaks and in dips. Those at the Fermi level are averaged over about 0.1 eV, so beside a steep edge they take in its tail.", "The rest of the states lies in shells that aren't named, such as most elements' outer s, or in no orbital, as between the atoms. Most metals' empty p shells aren't projected on, so their neighbours' counts and shares take in part of that weight.", "The empty d shell of Ca is projected on for the shares, and not for the counts.", "The d shells of Ca and Y are wide enough to take in part of the neighbours' states, so their weight in the filled states and at the Fermi level can be too high.", "These states are calculated without spin–orbit coupling, which would split In 5p."], "structure": {"cell": {"a": 7.898, "b": 4.35, "c": 10.176}, "sites": [["Ca", "2a", 0, 0, 0], ["Y", "2b", 0.5, 0, 0.1321], ["Rh", "2a", 0, 0, 0.2812], ["Rh", "2b", 0.5, 0, 0.8489], ["In", "4c", 0.1978, 0, 0.7125], ["In", "4c", 0.3006, 0, 0.4194]], "relaxed_in": "r²SCAN", "starting_structure": "a calculated one from the Open Quantum Materials Database"}, "values": {"filled_shells": {"Y 4d": {"electrons_per_atom": 2.0, "centre_eV": -2.43, "lower_mark_eV": -6.0, "upper_mark_eV": -0.3}, "Rh 4d": {"electrons_per_atom": 8.6, "centre_eV": -2.17, "lower_mark_eV": -3.6, "upper_mark_eV": -1.0}, "In 5s": {"electrons_per_atom": 1.1, "centre_eV": -5.97, "lower_mark_eV": -8.1, "upper_mark_eV": -2.1}, "In 5p": {"electrons_per_atom": 2.2, "centre_eV": -2.82, "lower_mark_eV": -6.4, "upper_mark_eV": -0.5}}, "states_at_the_fermi_level_per_eV_per_atom": 0.48, "mean_states_per_eV_per_atom_in_ranges_from_the_fermi_level": {"−1.5 to 0 eV": 0.6, "−0.3 to 0 eV": 0.5, "0 to 0.3 eV": 0.46, "0 to 1.5 eV": 0.39}, "shares_at_the_fermi_level_percent": {"In 5p": 42, "Rh 4d": 22, "Y 4d": 16, "Ca 3d": 7, "In 5s": 5, "the rest": 8}, "states_at_the_fermi_level_per_eV_per_atom_of_its_element": {"Ca 3d": 0.27, "Y 4d": 0.61, "Rh 4d": 0.42, "In 5s": 0.053, "In 5p": 0.41}}, "ground_state": {"method": "r²SCAN", "program": "our DFT code", "energy_above_hull_meV_per_atom": 4, "magnetic_order": "none"}, "notes_on_the_results": {"notes": ["Within 1.5 eV of the Fermi level the density of states, per eV and atom and averaged over about 0.1 eV, is highest (0.90) at the lower end of that range. Within 1.5 eV of the Fermi level it is lowest (0.24) at +1.40 eV."]}, "run_times": {"this_property": ["Our DFT code, r²SCAN single point with density of states, 2 runs (8 atoms, 405 k-points, 2,304-point k-mesh for the density of states): 42 to 47 s each on 16 vCPUs (AMD EPYC).", "Of these, the runs added for the analysis of the shells (methods run: r²SCAN) used 13 vCPU-minutes.", "Of these, the runs added for the analysis of the Fermi level (methods run: r²SCAN) used 11 vCPU-minutes.", "A calculation may also rest on runs that weren't added for it."]}}